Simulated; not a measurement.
{"formula": "Sr3Al3Ge2", "space_group": "Cmcm", "property": "electric field gradients and quadrupole couplings", "method": {"name": "r²SCAN", "program": "dft", "known_error": "In our tests on 74 crystals, 83 quadrupole couplings of various elements lay typically 10% from the measured ones, and within 25% four times in five, though small ones can be far off."}, "notes": ["The gradients are for atoms at rest. Vzz is the tensor's principal value of largest size. A coupling is the size of eQVzz/h, for the isotope's tabulated quadrupole moment Q (Stone, IAEA, INDC(NDS)-0833, 2021). A site's number counts its element's sites in the structure's order."], "caution": "Some of these results are doubtful; see the notes after them.", "structure": {"cell": {"a": 4.248, "b": 12.328, "c": 16.684}, "sites": [["Sr", "4c", 0, 0.0395, 0.25], ["Sr", "8f", 0, 0.3412, 0.0937], ["Al", "4c", 0, 0.7601, 0.25], ["Al", "8f", 0, 0.0671, 0.056], ["Ge", "8f", 0, 0.3619, 0.6192]], "relaxed_in": "r²SCAN", "starting_structure": "a calculated one from the Alexandria database"}, "values": {"sites": {"Sr1": {"Vzz_1e21_V_per_m2": -1.62, "asymmetry": 0.84, "isotope": "87Sr", "quadrupole_coupling_size_MHz": 11.9, "highest_NQR_line_MHz": 1.87}, "Sr2": {"Vzz_1e21_V_per_m2": 2.92, "asymmetry": 0.61, "isotope": "87Sr", "quadrupole_coupling_size_MHz": 21.6, "highest_NQR_line_MHz": 3.48}, "Al1": {"Vzz_1e21_V_per_m2": -1.39, "asymmetry": 0.24, "Vzz_axis": "along b", "isotope": "27Al", "quadrupole_coupling_size_MHz": 4.94, "highest_NQR_line_MHz": 1.47}, "Al2": {"Vzz_1e21_V_per_m2": -1.44, "asymmetry": 0.07, "Vzz_axis": "towards a neighbouring Al", "isotope": "27Al", "quadrupole_coupling_size_MHz": 5.09, "highest_NQR_line_MHz": 1.53}, "Ge": {"Vzz_1e21_V_per_m2": 3.51, "asymmetry": 0.87, "isotope": "73Ge", "quadrupole_coupling_size_MHz": 16.6, "highest_NQR_line_MHz": 2.6}}}, "ground_state": {"method": "r²SCAN", "program": "dft", "energy_above_hull_meV_per_atom": 59, "magnetic_order": "none"}, "notes_on_the_results": {"notes": ["By Löwdin's projections, Al1's p orbital along the axis of Vzz holds 0.80 electrons, and the two across it 0.68 each on average; Al2's p orbital along the axis of Vzz holds 0.75 electrons, and the two across it 0.74 each on average. These counts move charge from anions to cations, so they compare only between sites with like neighbours, and to about 0.03 electron. In our tests an imbalance of under 0.2 electron followed the gradient poorly.", "At Sr1, Sr2 and Ge, a coarser mesh of k-points may change the gradient by up to a quarter, or by 0.04 × 10²¹ V/m² where it is small.", "Where the asymmetry is near 1, Vzz's sign and axis say little."]}, "run_times": {"this_property": ["r²SCAN single point with electric field gradients, 2 runs (16 atoms): 14 s (192 k-points) and 15 s (480 k-points) on 16 vCPUs (AMD EPYC).", "r²SCAN single point (16 atoms, 192 k-points): 18 s on 16 vCPUs (AMD EPYC).", "Together these used 13 vCPU-minutes."]}}